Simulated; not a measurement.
{"series": "Single impacts of an atom at 25 eV on GaN(0001), with three Cl for every four top Ga atoms, along the normal, aimed at a point 0.1 Å from the highest Ga atom", "what_changes": "the projectile", "about": "These values are gathered from the members' own records, and the series may have further members that aren't given here. A pair of members is compared in the methods that have both. The methods disagree on it if two put it in opposite orders, each by more than any stated margin, and it's otherwise too close to tell if one is within that margin. Signs are counted likewise. A percentage is null where the mean size is within the margin. Agreement between methods doesn't show that they're right.", "quantities": [{"quantity": "the share of its energy that the projectile takes away, in %", "methods_and_checks": ["Each value is from one trajectory of a neutral atom into a slab at rest, by Born–Oppenheimer dynamics in VASP in the functional that is named. It hasn't been checked against measurements. The periodic cells are small, which can change what leaves and the damage. Such cells were tested against much larger ones with Ar, on a learned potential. Where either cell lost an atom off its top, both lost as many in about 70%. The counts of broken bonds differed by 28% of their mean. Bonds are judged by distance."], "members": [{"member": "H", "note": "In r²SCAN: The H is reflected, and keeps 23.57 eV (94.3% of its energy). Nothing else leaves within 89 fs. No bond is left broken or new. Its own record lists a doubt.", "r²SCAN": 94.3}, {"member": "Ar", "note": "It's left out, since recoils collided across the periodic cell's side. Its own record lists a doubt."}, {"member": "Kr", "note": "In r²SCAN: The Kr is reflected, and keeps 1.86 eV (7.5% of its energy). Nothing else leaves within 703 fs. Its own record lists a doubt.", "r²SCAN": 7.5}]}, {"quantity": "the projectile's greatest depth beneath the host's highest atom, in Å", "methods_and_checks": ["Each value is from one trajectory of a neutral atom into a slab at rest, by Born–Oppenheimer dynamics in VASP in the functional that is named. It hasn't been checked against measurements."], "members": [{"member": "H", "note": "Its own record lists a doubt.", "r²SCAN": -0.74}, {"member": "Ar", "note": "Its own record lists a doubt.", "r²SCAN": -1.34}, {"member": "Kr", "note": "Its own record lists a doubt.", "r²SCAN": -1.22}]}, {"quantity": "the greatest kinetic energy of any of the slab's atoms, in eV", "methods_and_checks": ["Each value is from one trajectory of a neutral atom into a slab at rest, by Born–Oppenheimer dynamics in VASP in the functional that is named. It hasn't been checked against measurements."], "members": [{"member": "H", "note": "Its own record lists a doubt.", "r²SCAN": 1.48}, {"member": "Ar", "note": "Its own record lists a doubt.", "r²SCAN": 6.7}, {"member": "Kr", "note": "Its own record lists a doubt.", "r²SCAN": 7.0}]}, {"quantity": "the potential energy at the step with the greatest force on the projectile, in eV", "methods_and_checks": ["Single points in VASP on structures from one r²SCAN trajectory for each member, counted from the slab at rest and the projectile far away. All the methods share those structures, and what an impact leaves is partly chance, so their agreement doesn't make a jump between members a trend. No such energy has been checked against a measurement."], "members": [{"member": "H", "note": "Its own record lists a doubt.", "r²SCAN": 24.46, "r²SCAN+rVV10": 24.42, "PBEsol": 24.12, "RPBE": 24.69}, {"member": "Ar", "note": "Its own record lists a doubt.", "r²SCAN": 10.87, "r²SCAN+rVV10": 10.62, "PBEsol": 10.12, "RPBE": 12.02}, {"member": "Kr", "note": "Its own record lists a doubt.", "r²SCAN": 9.7, "r²SCAN+rVV10": 9.4, "PBEsol": 8.83, "RPBE": 10.93}], "agreement": {"margin": 0.2, "all methods": {"on_each_member's_sign": {"agree": 3, "disagree": 0}, "on_each_pair's_order": {"agree": 3, "disagree": 0}}, "r²SCAN+rVV10 against r²SCAN": {"on_each_member's_sign": {"agree": 3, "disagree": 0}, "on_each_pair's_order": {"agree": 3, "disagree": 0}, "mean_difference": -0.197, "mean_absolute_difference_as_percent_of_the_mean_size": 1.3, "mean_absolute_difference_in_changes_between_members_as_percent_of_their_mean_size": 1.8}, "PBEsol against r²SCAN": {"on_each_member's_sign": {"agree": 3, "disagree": 0}, "on_each_pair's_order": {"agree": 3, "disagree": 0}, "mean_difference": -0.653, "mean_absolute_difference_as_percent_of_the_mean_size": 4.4, "mean_absolute_difference_in_changes_between_members_as_percent_of_their_mean_size": 3.6}, "RPBE against r²SCAN": {"on_each_member's_sign": {"agree": 3, "disagree": 0}, "on_each_pair's_order": {"agree": 3, "disagree": 0}, "mean_difference": 0.87, "mean_absolute_difference_as_percent_of_the_mean_size": 5.8, "mean_absolute_difference_in_changes_between_members_as_percent_of_their_mean_size": 6.8}}}]}